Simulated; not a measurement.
{"formula": "CaCuSbSe3", "space_group": "P2_1/m", "property": "relaxed structure and formation energy", "method": {"name": "r²SCAN", "program": "dft", "known_error": "On compounds other than oxides and halides in our tests, it missed measured formation enthalpies by 0.06 eV per atom and volumes by 1.6% on average. Its competing phases and elements may have used any of our builds. Put on one zero, their energies agreed within 0.13 meV per atom in nine of ten, but about one magnetic run in fifty ended in another state."}, "notes": ["A learned potential took the relaxation's first steps, and DFT finished it. No distortion of lower symmetry was looked for, except any that an order of spins or orbitals brings, so the crystal may be unstable against one.", "The values with spin–orbit coupling rest on a further run, with no atom moved. All the others leave it out.", "The hull is built from a list of measured and predicted phases of these elements, in the same method. Most of those were relaxed by a learned potential and then loosely by DFT, which in a few left the potential's cell as it was.", "In our tests the cohesive energies of 22 transition metals missed by 0.4 eV per atom on average, and a compound carries its elements' errors in proportion.", "A label such as Se1 counts that element's sites, in the structure's order.", "The formation energy is relative to fcc Ca, fcc Cu, rhombohedral Sb and trigonal Se.", "Our list of phases has no other structure of this formula, so none was compared.", "r²SCAN puts Cu's and Ag's filled d levels too high, so such a compound's gap is typically 0.6 to 1.1 eV too narrow, and can close.", "With spin–orbit coupling a gap in r²SCAN is usually too narrow, so it needn't be nearer the real one than the gap without."], "values": {"formation_energy_eV_per_atom": -0.857, "energy_above_hull_meV_per_atom": 84, "cohesive_energy_eV_per_atom": 3.54, "band_gap_eV": 0.85, "gap_is_direct": false, "least_direct_gap_eV": 0.88, "density_g_per_cm3": 5.26, "volume_Å3_per_atom": 24.31, "magnetic_order": "none", "formation_energy_with_spin_orbit_eV_per_atom": -0.851, "band_gap_with_spin_orbit_eV": 0.74, "least_direct_gap_with_spin_orbit_eV": 0.77, "dimensions_of_bonding": 3, "is_polar": false, "nearest_neighbours_Å": {"Cu–Se": 2.47, "Sb–Se": 2.81, "Ca–Se": 3.01}, "neighbours": {"Ca": "7 Se at 3.01 to 3.23 Å and 1 Cu at 3.19 Å", "Cu": "4 Se (1 at 2.47, 2 at 2.52 and 1 at 2.57 Å), 2 Cu at 2.57 Å and 1 Ca at 3.19 Å [CuSe₄ tetrahedron, angles 100 to 118°]", "Sb": "6 Se (1 at 2.81, 2 at 2.84 and 3 at 2.91 Å) [SbSe₆ octahedron, angles 87 to 94°]", "Se1": "1 Cu at 2.57 Å, 2 Sb at 2.84 Å and 3 Ca (2 at 3.09 and 1 at 3.23 Å)", "Se2": "3 Sb (1 at 2.81 and 2 at 2.91 Å) and 2 Ca at 3.05 Å", "Se3": "3 Cu (1 at 2.47 and 2 at 2.52 Å), 1 Sb at 2.91 Å and 2 Ca at 3.01 Å"}, "shortest_distances_of_other_pairs_Å": {"Cu–Sb": 3.5}, "lowest_mixture_of_other_formulas": [{"formula": "CuSbSe2", "space_group": "Pnma", "share_of_atoms": 0.667, "formation_energy_eV_per_atom": -0.251, "structure_is_from": "the Materials Project"}, {"formula": "CaSe", "space_group": "Fm-3m", "share_of_atoms": 0.333, "formation_energy_eV_per_atom": -2.324, "structure_is_from": "the Materials Project"}], "energy_above_that_mixture_meV_per_atom": 84}, "structure": {"cell": {"a": 8.451, "b": 4.002, "c": 8.804, "beta": 101.53}, "sites": [["Ca", "2e", 0.1745, 0.25, 0.2443], ["Cu", "2e", 0.073, 0.25, 0.5743], ["Sb", "2e", 0.6667, 0.25, 0.1598], ["Se", "2e", 0.1022, 0.25, 0.8702], ["Se", "2e", 0.5811, 0.25, 0.8341], ["Se", "2e", 0.7755, 0.25, 0.495]], "relaxed_in": "r²SCAN", "before_relaxation": {"source": "a calculated one from the Alexandria database", "space_group": "P2_1/m", "cell": {"a": 8.489, "b": 4.029, "c": 8.84, "beta": 101.14}, "sites": [["Ca", "2e", 0.1711, 0.25, 0.2446], ["Cu", "2e", 0.0738, 0.25, 0.5759], ["Sb", "2e", 0.6658, 0.25, 0.1598], ["Se", "2e", 0.1025, 0.25, 0.8728], ["Se", "2e", 0.5819, 0.25, 0.8341], ["Se", "2e", 0.7745, 0.25, 0.4956]]}}, "notes_on_the_results": {"notes": ["Through its 7 Se, Ca shares faces with 2 Ca, edges with 2 Ca, 3 Cu and 4 Sb, and corners with 3 Cu and 6 Sb. Through its 4 Se, Cu shares edges with 3 Ca, 2 Cu and 2 Sb, and corners with 3 Ca, 2 Cu (Cu–Se–Cu 105°) and 1 Sb. Through its 6 Se, Sb shares edges with 4 Ca, 2 Cu and 4 Sb, and corners with 6 Ca and 1 Cu.", "No moments survive from a start with parallel spins.", "The band gap is indirect, from the zone-boundary point k = (0, 0, 0.5) to a point near k = (0.52, 0, −0.16). The least direct gap lies at a point near k = (0.52, 0, −0.22). Here k is in the reciprocal axes of the conventional cell."]}, "run_times": {"relaxation_and_ground_state": ["The learned potential PET-MAD, first guess at the structure, which DFT may not use (12 atoms): 14 s on 4 vCPUs (AMD EPYC).", "r²SCAN single point, 3 runs (12 atoms): from 10 s (36 k-points) to 25 s (150 k-points) on 4 vCPUs (AMD EPYC), summing to 52 s.", "r²SCAN single point (12 atoms, 192 k-points): 8 s on 16 vCPUs (AMD EPYC).", "r²SCAN relaxation (12 atoms, 72 k-points, 9 steps): 18 s on 16 vCPUs (AMD EPYC).", "r²SCAN single point with band energies, 2 runs (12 atoms, 80 k-points): 12 s (bands at 43 k-points) and 22 s (bands at 155 k-points) on 16 vCPUs (AMD EPYC).", "r²SCAN single point with band energies (12 atoms, 80 k-points, bands at 11 k-points): 19 s on 4 vCPUs (AMD EPYC).", "r²SCAN+SOC single point with band energies, 2 runs (12 atoms, 36 k-points): 20 s (with a search for the band edges over many further k-points) and 21 s (bands at 15 k-points) on 16 vCPUs (AMD EPYC).", "Together these used 33 vCPU-minutes."]}}